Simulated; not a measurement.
{"formula": "AgSb(SO4)2", "space_group": "R-3", "property": "band gap under pressure", "method": {"name": "r²SCAN, from cells of slightly less and more volume with the shape and atoms relaxed, at 0 K", "program": "dft", "known_error": "In our tests of r²SCAN on nine mostly stiff crystals without moments, the gap's dE/d ln V was on average 1.0 eV from the measured one and its dE/dP 7 meV per GPa, though a soft crystal's error per GPa can be many times that."}, "notes": ["The slopes leave out spin–orbit coupling, which can change them.", "The remaining notes are on the crystal's structure and ground state.", "r²SCAN puts Cu's and Ag's filled d levels too high, so such a compound's gap is typically 0.8 to 1.5 eV too narrow, and can close."], "caution": "Some of these results are doubtful; see the notes after them.", "structure": {"cell": {"a": 4.975, "c": 21.549}, "sites": [["Ag", "3a", 0, 0, 0], ["Sb", "3b", 0, 0, 0.5], ["S", "6c", 0, 0, 0.2548], ["O", "6c", 0, 0, 0.3219], ["O", "18f", 0.017, 0.2899, 0.7699]], "relaxed_in": "r²SCAN", "starting_structure": "a calculated one from the Alexandria database"}, "values": {"gap_slope_with_pressure_meV_per_GPa": null, "gap_slope_with_log_volume_eV": null, "least_direct_gap_slope_with_log_volume_eV": null, "hydrostatic_bulk_modulus_GPa": 42.8}, "ground_state": {"method": "r²SCAN", "program": "dft", "energy_above_hull_meV_per_atom": 52, "band_gap_eV": 3.74, "band_gap_with_spin_orbit_eV": 3.67, "magnetic_order": "none"}, "notes_on_the_results": {"notes": ["With 2% less and more volume (steps of 0.02 in ln V), and the shape and atoms relaxed, the pressure changes by +0.93 and −0.78 GPa, which is a bulk modulus of 42.8 GPa. Each 1% of volume changes a by 0.15% and c by 0.70%.", "The r²SCAN gap changes by +33 meV when squeezed and by −43 meV when stretched. Those make no single slope. The squeezed side alone gives a dE/d ln V of −1.63 eV and the stretched side −2.13, and neither counts as a result.", "The least direct gap changes by +55 meV when squeezed and by −64 meV when stretched. Those make no single slope. The squeezed side alone gives a dE/d ln V of −2.75 eV and the stretched side −3.19, and neither counts as a result."]}, "run_times": {"this_property": ["r²SCAN relaxation in a fixed cell, 7 runs (12 atoms, 256 k-points): from 7 s (4 steps) to 12 s (6 steps) on 16 vCPUs (AMD EPYC), summing to 62 s.", "r²SCAN single point with band energies, 3 runs (12 atoms, 81 k-points): from 10 s (bands at 51 k-points) to 11 s (bands at 52 k-points) on 4 vCPUs (AMD EPYC), summing to 32 s.", "Together these used 19 vCPU-minutes."]}}